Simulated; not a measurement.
{"formula": "Sc3Zn2In", "space_group": "P4/mmm", "property": "relaxed structure and formation energy", "method": {"name": "r²SCAN", "program": "dft", "known_error": "On alloys and other crystals with few anions or none in our tests, it missed measured formation enthalpies by 0.05 eV per atom and volumes by 1.5% on average. Its competing phases and elements may have used any of our builds. Put on one zero, their energies agreed within 0.13 meV per atom in nine of ten, but about one magnetic run in fifty ended in another state."}, "notes": ["A learned potential took the relaxation's first steps, and DFT finished it. No distortion of lower symmetry was looked for, except any that an order of spins or orbitals brings, so the crystal may be unstable against one.", "The hull is built from a list of measured and predicted phases of these elements, in the same method. Most of those were relaxed by a learned potential and then loosely by DFT, which in a few left the potential's cell as it was.", "In our tests the cohesive energies of 22 transition metals missed by 0.4 eV per atom on average, and a compound carries its elements' errors in proportion.", "The states at the Fermi level are averaged over about 0.1 eV.", "A label such as Sc1 counts that element's sites, in the structure's order.", "The formation energy is relative to hcp Sc (ferromagnetic in r²SCAN, unlike the real metal; the moments lower that metal by about 40 meV per Sc atom), hcp Zn and tetragonal In.", "Our list of phases has no other structure of this formula, so none was compared."], "caution": "Some of these results are doubtful; see the notes after them.", "values": {"formation_energy_eV_per_atom": -0.459, "energy_above_hull_meV_per_atom": 0, "cohesive_energy_eV_per_atom": 3.36, "band_gap_eV": 0.0, "states_at_fermi_level_per_eV_per_atom": 0.51, "unenhanced_sommerfeld_coefficient_mJ_per_K2_per_mol_of_atoms": 1.21, "density_g_per_cm3": 5.34, "volume_Å3_per_atom": 19.72, "magnetic_order": "antiferromagnetic", "kind_of_order_is_decided_in_this_method": false, "net_moment_μB_per_formula_unit": 0.0, "dimensions_of_bonding": 3, "is_polar": false, "nearest_neighbours_Å": {"Sc–Zn": 2.85, "Sc–In": 3.1}, "neighbours": {"Sc1": "8 Zn at 2.85 Å and 6 Sc at 3.33 Å", "Sc2": "4 Zn at 2.91 Å, 4 In at 3.10 Å and 5 Sc at 3.33 Å", "Zn": "8 Sc (4 at 2.85 and 4 at 2.91 Å) and 5 Zn (1 at 3.22 and 4 at 3.33 Å)", "In": "8 Sc at 3.10 Å and 4 In at 3.33 Å"}, "shortest_distances_of_other_pairs_Å": {"Zn–In": 3.74}, "lowest_mixture_of_other_formulas": [{"formula": "ScZn", "space_group": "Pm-3m", "share_of_atoms": 0.667, "formation_energy_eV_per_atom": -0.407, "structure_is_from": "the Materials Project"}, {"formula": "ScIn", "space_group": "P4/mmm", "share_of_atoms": 0.333, "formation_energy_eV_per_atom": -0.556, "structure_is_from": "the Materials Project"}], "energy_above_that_mixture_meV_per_atom": -2}, "structure": {"cell": {"a": 3.326, "c": 10.693}, "sites": [["Sc", "1a", 0, 0, 0], ["Sc", "2g", 0, 0, 0.311], ["Zn", "2h", 0.5, 0.5, 0.1506], ["In", "1d", 0.5, 0.5, 0.5]], "relaxed_in": "r²SCAN", "before_relaxation": {"source": "a calculated one from the Alexandria database", "space_group": "P4/mmm", "cell": {"a": 3.361, "c": 10.632}, "sites": [["Sc", "1a", 0, 0, 0], ["Sc", "2g", 0, 0, 0.3118], ["Zn", "2h", 0.5, 0.5, 0.1522], ["In", "1d", 0.5, 0.5, 0.5]]}}, "notes_on_the_results": {"notes": ["The relaxed crystal is itself among the listed phases, one from Alexandria.", "The magnetic order is undecided, since the lowest states are too close to rank with confidence. Only some starts reach its moments, and DFT often gives such a metal moments that the real one lacks, so this one's may not be real."]}, "run_times": {"relaxation_and_ground_state": ["The learned potential PET-MAD, first guess at the structure, which DFT may not use (6 atoms): 10 s on 4 vCPUs (AMD EPYC).", "r²SCAN single point, 18 runs: from 4 s (6 atoms, 256 k-points, light settings) to 61 s (12 atoms, 128 k-points, spin-polarised, light settings) on 4 vCPUs (AMD EPYC), summing to 7.7 min.", "r²SCAN relaxation, 2 runs (6 atoms, spin-polarised): 14 s (324 k-points, 6 steps) and 16 s (726 k-points, 4 steps) on 16 vCPUs (AMD EPYC).", "r²SCAN single point with band energies (6 atoms, 726 k-points, bands at 198 k-points, spin-polarised): 16 s on 16 vCPUs (AMD EPYC).", "Together these used 44 vCPU-minutes."]}}